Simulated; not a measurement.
{"series": "the In vacancy in a stack of Al₂O₃ on In-terminated InP(001), by its depth at interface 1, the upper cation-terminated (001) face of InP under Al₂O₃", "what_changes": "its depth, and with it the local bonds and strain, and the potential of any built-in field, which in a glass is an accident of this small cell", "about": "These values are gathered from the members' own records, and the series may have further members that aren't given here. A pair of members is compared in the methods that have both. The methods disagree on it if two put it in opposite orders, each by more than any stated margin, and it's otherwise too close to tell if one is within that margin. Signs are counted likewise. A percentage is null where the mean size is within the margin. Agreement between methods doesn't show that they're right.", "quantities": [{"quantity": "the level +1/0, in eV over the valence edge of InP"}, {"quantity": "the level +1/−3, in eV over the valence edge of InP"}, {"quantity": "the level 0/−1, in eV over the valence edge of InP"}, {"quantity": "the level −1/−2, in eV over the valence edge of InP"}, {"quantity": "the level −2/−3, in eV over the valence edge of InP"}, {"quantity": "the formation energy of charge +1, in eV, with atoms exchanged with their elements and the Fermi level at the valence edge of InP"}, {"quantity": "the formation energy of charge 0, in eV, with atoms exchanged with their elements", "methods_and_checks": ["Plane-wave PAW DFT, with waves that fade out about a cutoff of 510 eV and end at 561, the one k-point (¼, ¼, ¼) and 0.01 eV of Gaussian smearing. The meta-GGA r²SCAN and the screened hybrid HSE06 each relaxed all the atoms, at a fixed lattice. Each cell is a periodic stack of 200 to 350 atoms or so, and a charge's images are corrected for in a model of layered dielectrics. Each charge has the lowest form that a search found near that site with the charge kept at the defect. Where a level lies outside the stack's gap, one of its charges is only metastable, and may lie several eV over a form that gives its carrier to the bands. A layer's band edges are calculated apart, in the same functional on a k-mesh, and lined up by the potential at its inner atoms. They are the bulk material's, and lack a thin layer's confinement, though a monolayer's are those of the lone sheet. A crystal's have r²SCAN's shift from spin–orbit coupling, which nothing else has, and a glass's lie in the tails of its bands. Against 10 measured levels of dangling bonds at Si and SiC under SiO₂, HSE06 was 0.58 eV off on average (28% of the gap). That failed our check, as it did no better between like cases than predicting no change. On Si its +1/0 levels were on average 0.31 eV too low (28%), and its 0/−1 levels 0.13 eV too high (12%). On SiC those of a C adatom over a second-layer C, which may not be the measured centre, were 2.01 eV too high (62%). Against 46 measured levels of main-group defects in bulk crystals, placed in the middle of such stacks' channels, HSE06 gave a value for 43, and was 0.13 eV off on average (7% of the gap). That missed our marks, but beat predicting no change between like cases. Against 24 measured levels of transition metals placed likewise, HSE06 was 0.18 eV off on average (13% of the gap). That passed our check. Against 9 measured levels in insulators, which are less surely assigned, HSE06 gave a value for 7, and was 0.54 eV off on average (8% of the insulator's calculated gap), mostly too low. That missed our marks, but beat predicting no change between like cases. Against 36 measured valence offsets at insulators, HSE06 was 0.73 eV off on average (36% of their size), mostly too low. That missed our marks, but beat predicting no change between like cases. HSE06's isotropic hyperfine couplings were a median of 22% from 9 measured ones. That missed our marks, but beat predicting no change between like cases. On Al₂O₃ on In-terminated InP(001): The disorder of so small a cell leaves a built-in field of about 0.5 V/nm in the film, in HSE06, which shifts its levels with depth."], "members": [{"member": "9.4 Å into the InP from interface 2, the lower cation-terminated (001) face of InP under Al₂O₃ (at In54, which was bonded to four P)", "note": "In HSE06's charge +1, 0 and −1 a neighbouring P has moved into the vacant site and left its own, which makes another defect. So a level between such a charge and another joins two different defects.", "HSE06": 3.82, "r²SCAN": 3.77}, {"member": "6.5 Å into the InP from interface 1, the upper cation-terminated (001) face of InP under Al₂O₃ (at In69, which was bonded to four P)", "note": "In HSE06's charge +1, 0 and −1 a neighbouring P has moved into the vacant site and left its own, which makes another defect. So a level between such a charge and another joins two different defects. A cell of twice the area moves HSE06's energy of charge +1 by +0.15 eV, so the values aren't converged to better than that.", "HSE06": 3.64, "r²SCAN": 3.58}, {"member": "3.5 Å into the InP from interface 1, the upper cation-terminated (001) face of InP under Al₂O₃ (at In81, which was bonded to four P)", "note": "In HSE06's charge +1 and 0 a neighbouring P has moved into the vacant site and left its own, which makes another defect. So a level between such a charge and another joins two different defects. In HSE06 these atoms have left their sites in the clean stack, by up to 2.4 Å: in charge −1, P94. The energies and levels of such a charge include that rearrangement. In charge 0, −1 and −2 the atoms ended in different forms in HSE06 and r²SCAN, so part of their difference is one of structure.", "HSE06": 2.52, "r²SCAN": 2.59}, {"member": "1.2 Å into the InP from interface 1, the upper cation-terminated (001) face of InP under Al₂O₃ (at In100, which was bonded to two O and two P)", "note": "In HSE06's charge +3, +2 and 0 a neighbouring P has moved into the vacant site and left its own, which makes another defect. So a level between such a charge and another joins two different defects. In HSE06 these atoms have left their sites in the clean stack, by up to 1.7 Å: in charge +1, O105 and O112. The energies and levels of such a charge include that rearrangement. A cell of twice the area moves HSE06's energy of charge +1 by +0.20 eV, so the values aren't converged to better than that. In a cell of twice the area, charge +3 and +2 didn't stay at the defect or gave no result, so it may be bound only by the small cell.", "HSE06": 2.28, "r²SCAN": 2.51}, {"member": "0.2 Å into the InP from interface 1, the upper cation-terminated (001) face of InP under Al₂O₃ (at In101, which was bonded to three O and two P)", "note": "In HSE06's charge +2 and +1 a neighbouring P has moved into the vacant site and left its own, which makes another defect. So a level between such a charge and another joins two different defects. In HSE06 these atoms have left their sites in the clean stack, by up to 4.2 Å: in charge +3, P95 and O108; in charge +2 and +1, O108; in charge 0 and −1, P90. The energies and levels of such a charge include that rearrangement. In HSE06's charge −1 the stack has rebonded well beyond the defect, and an atom over 5 Å away has moved by over 1 Å. Its energy and levels include that rearrangement. In a cell of twice the area, charge −1 relaxed to other bonds, which is part of its change there. In a cell of twice the area, charge −2 didn't stay at the defect or gave no result, so it may be bound only by the small cell. ", "HSE06": 4.73}], "agreement": {"margin": 0.05, "all methods": {"on_each_member's_sign": {"agree": 5, "disagree": 0}, "on_each_pair's_order": {"agree": 10, "disagree": 0}}, "r²SCAN against HSE06": {"on_each_member's_sign": {"agree": 4, "disagree": 0}, "on_each_pair's_order": {"agree": 6, "disagree": 0}, "mean_difference": 0.0475, "mean_absolute_difference_as_percent_of_the_mean_size": 3.3, "mean_absolute_difference_in_changes_between_members_as_percent_of_their_mean_size": 17.2}}}, {"quantity": "the formation energy of charge −1, in eV, with atoms exchanged with their elements and the Fermi level at the valence edge of InP"}, {"quantity": "the formation energy of charge −2, in eV, with atoms exchanged with their elements and the Fermi level at the valence edge of InP"}, {"quantity": "the formation energy of charge −3, in eV, with atoms exchanged with their elements and the Fermi level at the valence edge of InP"}, {"quantity": "the level +3/+2, in eV over the valence edge of InP"}, {"quantity": "the level +3/+1, in eV over the valence edge of InP"}, {"quantity": "the level +2/+1, in eV over the valence edge of InP"}, {"quantity": "the formation energy of charge +3, in eV, with atoms exchanged with their elements and the Fermi level at the valence edge of InP"}, {"quantity": "the formation energy of charge +2, in eV, with atoms exchanged with their elements and the Fermi level at the valence edge of InP"}]}